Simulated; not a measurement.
{"formula": "Zr2FeCo3", "space_group": "P6_3/mmc", "property": "plasma frequency and Fermi velocity", "method": {"name": "r²SCAN", "program": "The DFT code and BoltzTraP2 26.3.1", "known_error": "In our tests on 28 metals, its plasma frequencies missed the measured ones by 13% in the median and were mostly too high, most of all in the magnets Fe and FeSn, at 1.7 and 2.6 times the measured."}, "notes": ["BoltzTraP2 interpolated the bands from 720 irreducible k-points. The sums over the Fermi surface are at 300 K, without spin–orbit coupling, averaged over magnetic domains. The plasma frequency is Drude's, unscreened. All electrons are taken to have one mean free path λ, which isn't calculated. Correlations that make electrons heavier are left out.", "These are the figures of the magnetic order that is given, and can change much with that order.", "The remaining notes are on the crystal's structure and ground state.", "r²SCAN puts the magnetic metals Cr, Fe and Co too low in energy beside many of their compounds, so one that has been made can seem unstable, most of all where that element is among its competing phases.", "r²SCAN can give a metal moments that are too large, or that the real one lacks, and can choose the wrong order."], "caution": "The crystal's structure or ground state is in some doubt; see the notes after the results.", "values": {"plasma_frequency_eV": 1.76, "rms_fermi_velocity_1e5_m_per_s": 1.48, "resistivity_times_mean_free_path_1e-16_ohm_m2": 26.2, "lowest_plasma_frequency_eV": 1.6, "highest_plasma_frequency_eV": 2.04, "resistivity_times_mean_free_path_along_best_axis_1e-16_ohm_m2": 21.1, "resistivity_times_mean_free_path_along_worst_axis_1e-16_ohm_m2": 29.8}, "structure": {"cell": {"a": 5.033, "c": 7.783}, "sites": [["Zr", "4f", "1/3", "2/3", 0.0569], ["Fe", "2a", 0, 0, 0], ["Co", "6h", 0.8315, 0.663, 0.25]], "relaxed_in": "r²SCAN", "starting_structure": "a calculated one from the Alexandria database"}, "ground_state": {"method": "r²SCAN", "program": "dft", "energy_above_hull_meV_per_atom": 64, "magnetic_order": "antiferromagnetic"}, "notes_on_the_results": {"notes": ["The plasma frequency is 1.60 eV in the ab plane and 2.04 along c, with a root mean square of 1.76. On their own k-mesh, these sums have 0.76 states per eV and atom at the Fermi level.", "The resistivity times λ is 29.8 × 10⁻¹⁶ Ω m² in the ab plane and 21.1 along c, with a harmonic mean of 26.2.", "The remaining notes are on the crystal's structure and ground state.", "In its magnetic order, a distortion strains the crystal by up to 1.2% and shifts atoms by up to 0.01 Å, which is averaged out in the structure that is given."]}, "run_times": {"this_property": ["r²SCAN single point with band energies, 13 runs (24 atoms, 350 k-points, spin-polarised): from 62 s (bands at 52 k-points) to 3.1 min (bands at 160 k-points) on 16 vCPUs (AMD EPYC), summing to 27 min.", "BoltzTraP2, band interpolation and Boltzmann transport, 4 runs (24 atoms, 28 bands): from 4 s (52 irreducible k-points) to 9 s (720 irreducible k-points) on 4 vCPUs (AMD EPYC), summing to 23 s.", "Together these used 7.1 vCPU-hours."]}}